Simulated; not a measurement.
{"formula": "Sc3NiAl5", "space_group": "P-62m", "property": "electric field gradients and quadrupole couplings", "method": {"name": "r²SCAN", "program": "our DFT code", "known_error": "In our tests on 74 crystals, 83 quadrupole couplings of various elements lay typically 10% from the measured ones, and within 25% four times in five, though small ones can be far off."}, "notes": ["The gradients are for atoms at rest. Vzz is the tensor's principal value of largest size. A coupling is the size of eQVzz/h, for the isotope's tabulated quadrupole moment Q (Stone, IAEA, INDC(NDS)-0833, 2021). A site's number counts its element's sites in the structure's order.", "The gradient at Ni is less sure than the known error says. In our repeats of gradients over 0.3 × 10²¹ V/m² that passed our other checks, our DFT code's and VASP's sizes differed by over a quarter at 17 of 48 sites of Ni and 12 of 44 of Ir, against 4% of all others."], "caution": "Some of these results are doubtful; see the notes after them.", "structure": {"cell": {"a": 6.696, "c": 4.069}, "sites": [["Sc", "3f", 0.4065, 0, 0], ["Ni", "1a", 0, 0, 0], ["Al", "2d", "1/3", "2/3", 0.5], ["Al", "3g", 0.768, 0, 0.5]], "relaxed_in": "r²SCAN", "starting_structure": "a guess, made by putting other elements into a known structure and scaling its cell"}, "values": {"sites": {"Sc": {"Vzz_1e21_V_per_m2": -1.78, "asymmetry": 0.33, "isotope": "45Sc", "quadrupole_coupling_size_MHz": 9.45, "highest_NQR_line_MHz": 2.0}, "Ni": {"Vzz_1e21_V_per_m2": 0.21, "asymmetry": 0.0, "isotope": "61Ni", "quadrupole_coupling_size_MHz": 0.815, "highest_NQR_line_MHz": 0.407}, "Al1": {"Vzz_1e21_V_per_m2": -1.65, "asymmetry": 0.0, "Vzz_axis": "along c", "isotope": "27Al", "quadrupole_coupling_size_MHz": 5.84, "highest_NQR_line_MHz": 1.75}, "Al2": {"Vzz_1e21_V_per_m2": -1.03, "asymmetry": 0.1, "Vzz_axis": "along c", "isotope": "27Al", "quadrupole_coupling_size_MHz": 3.65, "highest_NQR_line_MHz": 1.09}}}, "ground_state": {"method": "r²SCAN", "program": "our DFT code", "energy_above_hull_meV_per_atom": 0, "magnetic_order": "none"}, "notes_on_the_results": {"notes": ["By Löwdin's projections, Al1's p orbital along the axis of Vzz holds 1.00 electrons, and the two across it 0.80 each on average; Al2's p orbital along the axis of Vzz holds 0.98 electrons, and the two across it 0.77 each on average. These counts move charge from anions to cations, so they compare only between sites with like neighbours, and to about 0.03 electron. In our tests such counts followed large changes of a gradient, but not always those of about 10%.", "At Sc and Ni, a coarser mesh of k-points may change the gradient by up to a quarter, or by 0.04 × 10²¹ V/m² where it is small."]}, "run_times": {"this_property": ["Our DFT code, r²SCAN single point with electric field gradients (9 atoms, 2,880 k-points): 6 s on 16 vCPUs (AMD EPYC).", "Our DFT code, r²SCAN single point with electric field gradients (9 atoms, 1,600 k-points): 28 s on 4 vCPUs (AMD EPYC).", "Our DFT code, r²SCAN single point (9 atoms, 768 k-points): 19 s on 4 vCPUs (AMD EPYC).", "Together these used 4.7 vCPU-minutes."]}}